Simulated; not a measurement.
{"material": "amorphous SiO₂/largely crystalline HfO₂ with an oxide layer of 75% Mo and 25% Pb", "family": "dipole layers between amorphous silica and largely crystalline hafnia", "design": {"dopant": "Mo", "codopant": "Pb", "share": 25}, "added_cations_1e14_per_cm2": {"Mo": 5.44, "Pb": 1.81}, "method": "Learned potentials made this structure. NEP89 quenched the two films, and PET-MAD relaxed them, and then, with every mass set to 25 u, melted the middle of the stack at 5000 K, held it at 3200 K for 4.5 ps, cooled it to 1400 K in 9 ps and then to 100 K, and relaxed it. r²SCAN at 500 eV (PAW, Γ point, dipole correction) then relaxed it for up to 12 steps, towards 0.12 eV/Å. Atoms tagged 0 stayed where the potentials put them, and those tagged 2 moved as one body. The undoped stacks' and crystalline oxides' values were calculated beforehand in the DFT code, with the same PAW files. A threshold shift is the vacuum step of a blank, which is the same stack with a layer of HfO₂, less this stack's.", "check_against_measurements": "This method missed its check: for six elements, differences between mean shifts were 0.32 V off, where 0.25 was allowed and predicting no change gives 0.44. That supports a large change's direction, and not its size. The other quantities are unchecked. No measured shift was compared for Mo. No measured shift was compared for Pb.", "limits": "There is no silicon channel, gate metal or fixed charge, and the layer was put at the interface by hand. The potentials have no explicit long-range electrostatics. PET-MAD's energies favour large dipoles more than r²SCAN's do, so it probably exaggerates differences between layers. The slab's free faces can set its gap. The melt's height is fixed by an assumed volume for each oxide, which the added thickness mostly repeats.", "note": "This is one small glass. Its step scatters from glass to glass by 0.6 to 1.2 V, depending on the layer, so only the mean of many is a prediction. A state's shares are as the DFT code divides it among the atoms, and another division would give other shares.", "zero_of_the_shifts": "The blank only adds HfO₂ to HfO₂, which should shift nothing, yet its vacuum step lies 0.26 ± 0.05 V from that of the stack with no layer, for an unknown cause. So the zero of these shifts is unsure by about that much, and those from the blank were mostly more negative than the measured ones.", "threshold_shift_of_all_cells_V": {"mean": -0.467, "standard_error": 0.072, "cells": 124, "mean_from_the_stack_with_no_layer": -0.209}, "r2SCAN": {"vacuum_step_hafnia_less_silica_eV": -0.582, "slab_gap_eV": 2.135, "highest_filled_state_shares": {"O": 0.95, "Si": 0.0, "Hf": 0.05, "Pb": 0.0, "Mo": 0.0}, "lowest_empty_state_shares": {"O": 0.35, "Si": 0.02, "Hf": 0.02, "Pb": 0.0, "Mo": 0.61}, "threshold_shift_V": -0.835, "largest_force_left_eV_per_angstrom": 0.942, "dopants": {"Mo": {"effective_coordination_number": 4.54, "oxygen_bond_angstrom": 1.828, "share_of_its_oxygens_on_Si": 0.41, "share_of_its_oxygens_on_Hf": 0.33}, "Pb": {"effective_coordination_number": 5.64, "oxygen_bond_angstrom": 2.568, "share_of_its_oxygens_on_Si": 0.21, "share_of_its_oxygens_on_Hf": 0.57}}, "Si_O_Si_bridges": 42, "oxygens_on_one_Si": 12, "O_O_bonds": 0}, "structure_from_the_learned_potentials": {"cell_angstrom": [10.5, 10.5, 31.0], "elements": "O O O O O O Si O O O O O Si Si O O Si O O Si O O Si Si O O O Si O Si Si O O O O O Si O O O Si O O Si Si Si O Si Si Si Si Si O O Si Si O O O O O Si O O Si O O O O O O O Hf O Hf Hf O Hf Hf Hf O Hf O O O O O O O Hf Hf O Hf Hf O O O O Hf O O O Hf O O O O Hf O O O O O Hf O O O Hf Hf Hf O Hf O O O Hf Hf O O O O O O O O O O Hf Hf O O O Hf O O Pb O O O Mo Mo O O O Mo Mo Mo O O O O O O Mo O O O O Pb O O O", "tags": "1101110100001111010000111111010101100110101000101111100111111001100000012111212122221221212121112122112121121112211121111222212211221222212111221111111111111111111111111111", "positions_angstrom": [[8.261, 4.176, 11.408], [2.881, 2.383, 16.604], [5.738, 10.232, 6.559], [4.055, 6.354, 13.451], [2.14, 4.66, 12.198], [4.241, 0.87, 11.015], [6.43, 6.566, 7.787], [9.163, 7.703, 14.15], [1.25, 0.537, 7.672], [0.655, 1.933, 5.552], [3.642, 8.702, 6.997], [6.142, 5.999, 9.309], [8.917, 5.141, 12.516], [5.018, 6.634, 10.274], [10.051, 1.325, 9.351], [3.963, 0.73, 14.888], [0.728, 7.141, 8.188], [2.192, 1.75, 9.764], [9.621, 7.134, 5.641], [8.644, 1.46, 8.526], [10.139, 5.967, 7.945], [3.02, 0.403, 5.879], [5.182, 7.637, 13.142], [9.416, 8.083, 12.586], [6.508, 7.381, 13.951], [9.15, 6.64, 11.838], [0.308, 8.694, 11.992], [3.263, 5.918, 15.028], [0.461, 9.756, 5.446], [4.932, 9.929, 14.966], [0.999, 1.764, 8.708], [4.216, 5.426, 10.979], [2.16, 6.698, 7.536], [0.922, 7.455, 9.75], [5.904, 0.883, 12.899], [4.944, 6.432, 7.073], [1.363, 0.512, 6.055], [7.757, 2.477, 9.427], [9.814, 8.173, 17.404], [7.773, 0.113, 8.3], [3.217, 0.472, 9.862], [8.379, 9.39, 6.13], [10.266, 4.444, 13.078], [7.14, 9.61, 7.187], [4.124, 10.233, 6.936], [3.674, 7.267, 7.708], [5.947, 2.903, 11.262], [10.28, 2.947, 6.536], [3.117, 5.895, 12.046], [7.874, 6.754, 14.613], [1.525, 8.362, 10.937], [7.536, 2.785, 10.997], [1.757, 3.091, 14.362], [0.056, 8.493, 7.592], [9.87, 8.713, 6.14], [4.943, 1.899, 12.056], [8.306, 9.325, 12.45], [2.508, 7.352, 11.755], [4.005, 2.665, 13.074], [1.767, 5.741, 14.422], [8.677, 1.064, 14.424], [9.252, 5.818, 6.589], [8.962, 2.128, 7.074], [5.44, 7.602, 11.532], [1.281, 4.414, 13.57], [9.746, 4.379, 5.945], [3.961, 7.389, 9.303], [6.796, 8.162, 7.85], [7.65, 5.815, 6.994], [4.055, 0.388, 8.43], [0.745, 3.134, 7.852], [2.339, 9.653, 10.349], [5.197, 6.64, 24.024], [10.395, 1.789, 19.896], [5.314, 0.548, 20.078], [8.735, 5.64, 20.312], [5.196, 2.756, 25.497], [6.927, 8.31, 21.352], [3.446, 4.052, 25.127], [1.631, 0.558, 20.167], [1.697, 2.757, 25.499], [6.948, 9.304, 25.124], [10.447, 0.274, 23.738], [6.946, 2.803, 23.542], [5.443, 1.239, 18.052], [5.199, 8.009, 25.495], [5.196, 10.449, 25.549], [7.131, 7.014, 19.808], [3.444, 2.802, 23.542], [1.646, 5.679, 20.13], [3.447, 9.303, 25.124], [8.672, 6.941, 21.918], [6.944, 4.053, 25.127], [10.458, 3.094, 21.495], [3.974, 9.592, 18.991], [1.71, 4.204, 21.657], [3.447, 0.275, 23.735], [7.058, 1.742, 19.981], [8.694, 6.639, 24.025], [10.45, 8.053, 23.538], [5.084, 9.444, 21.42], [6.992, 9.747, 19.815], [10.447, 9.3, 25.126], [1.597, 1.68, 21.882], [3.448, 5.525, 23.738], [10.44, 4.387, 19.887], [5.258, 1.659, 21.857], [1.696, 6.639, 24.022], [8.696, 9.422, 21.633], [3.431, 1.595, 20.037], [5.166, 6.871, 21.643], [8.697, 8.008, 25.496], [8.696, 10.45, 25.554], [6.981, 3.088, 21.47], [1.898, 9.48, 21.414], [1.711, 6.91, 21.884], [10.447, 2.8, 23.545], [8.702, 0.391, 20.206], [10.479, 8.333, 21.407], [3.471, 3.146, 21.404], [10.385, 6.958, 19.985], [5.198, 1.39, 24.024], [3.448, 8.052, 23.54], [1.696, 5.198, 25.55], [5.196, 5.199, 25.551], [5.343, 5.534, 19.857], [1.696, 1.389, 24.026], [8.698, 2.758, 25.5], [1.424, 0.557, 18.097], [5.22, 4.174, 21.535], [8.693, 5.199, 25.553], [6.945, 5.525, 23.737], [3.431, 4.676, 19.9], [6.95, 8.054, 23.539], [1.696, 8.007, 25.494], [6.949, 0.277, 23.737], [1.697, 10.448, 25.552], [3.467, 8.189, 21.392], [10.446, 4.053, 25.129], [10.463, 9.726, 19.873], [2.922, 7.308, 19.656], [8.752, 1.631, 21.892], [8.698, 1.39, 24.028], [10.444, 5.525, 23.739], [7.074, 4.494, 19.952], [10.108, 2.906, 17.809], [5.505, 2.653, 15.621], [1.197, 5.76, 17.984], [0.275, 10.25, 15.772], [0.164, 9.932, 17.417], [3.645, 8.273, 17.784], [8.92, 5.418, 18.175], [8.736, 4.203, 21.796], [10.154, 5.599, 15.763], [6.05, 2.746, 17.326], [3.521, 2.591, 15.054], [7.644, 0.347, 13.322], [4.675, 9.232, 16.449], [8.116, 1.543, 11.91], [7.795, 2.831, 17.372], [5.344, 4.163, 18.103], [7.728, 6.724, 16.182], [6.567, 10.078, 14.828], [10.151, 6.33, 17.288], [4.452, 8.937, 13.735], [1.919, 8.576, 17.528], [4.976, 7.061, 18.298], [9.179, 0.347, 17.947], [7.023, 8.325, 17.561], [3.89, 4.467, 15.233], [3.46, 6.99, 16.132], [7.974, 5.334, 13.815]]}, "structure_after_r2SCAN": {"cell_angstrom": [10.5, 10.5, 31.0], "elements": "O O O O O O Si O O O O O Si Si O O Si O O Si O O Si Si O O O Si O Si Si O O O O O Si O O O Si O O Si Si Si O Si Si Si Si Si O O Si Si O O O O O Si O O Si O O O O O O O Hf O Hf Hf O Hf Hf Hf O Hf O O O O O O O Hf Hf O Hf Hf O O O O Hf O O O Hf O O O O Hf O O O O O Hf O O O Hf Hf Hf O Hf O O O Hf Hf O O O O O O O O O O Hf Hf O O O Hf O O Pb O O O Mo Mo O O O Mo Mo Mo O O O O O O Mo O O O O Pb O O O", "tags": "1101110100001111010000111111010101100110101000101111100111111001100000012111212122221221212121112122112121121112211121111222212211221222212111221111111111111111111111111111", "positions_angstrom": [[8.396, 4.208, 11.085], [3.036, 2.39, 16.557], [5.738, 10.232, 6.559], [4.144, 6.369, 13.434], [2.177, 4.741, 12.498], [4.315, 0.922, 10.938], [6.43, 6.566, 7.787], [9.263, 7.574, 13.906], [1.25, 0.537, 7.672], [0.655, 1.933, 5.552], [3.642, 8.702, 6.997], [6.142, 5.999, 9.309], [8.987, 5.212, 12.185], [5.006, 6.609, 10.276], [10.046, 1.34, 9.349], [4.003, 0.7, 14.823], [0.728, 7.141, 8.188], [2.196, 1.749, 9.75], [9.621, 7.134, 5.641], [8.644, 1.46, 8.526], [10.139, 5.967, 7.945], [3.02, 0.403, 5.879], [5.281, 7.62, 13.15], [9.429, 8.11, 12.379], [6.58, 7.364, 14.028], [9.14, 6.731, 11.532], [0.337, 8.755, 11.893], [3.433, 5.878, 14.974], [0.461, 9.756, 5.446], [5.063, 9.985, 14.91], [0.999, 1.764, 8.708], [4.15, 5.426, 10.962], [2.16, 6.698, 7.536], [0.986, 7.451, 9.736], [5.968, 0.892, 12.795], [4.944, 6.432, 7.073], [1.363, 0.512, 6.055], [7.676, 2.45, 9.345], [10.284, 7.789, 16.811], [7.773, 0.113, 8.3], [3.242, 0.492, 9.855], [8.379, 9.39, 6.13], [10.336, 4.641, 12.836], [7.14, 9.61, 7.187], [4.124, 10.233, 6.936], [3.674, 7.267, 7.708], [5.986, 3.015, 11.278], [10.28, 2.947, 6.536], [3.116, 5.916, 12.093], [7.995, 6.607, 14.372], [1.586, 8.374, 10.912], [7.554, 2.836, 10.907], [1.772, 3.142, 14.402], [0.056, 8.493, 7.592], [9.87, 8.713, 6.14], [5.005, 1.928, 12.006], [8.319, 9.337, 12.327], [2.543, 7.39, 11.781], [3.989, 2.636, 12.993], [1.859, 5.918, 14.599], [8.862, 1.055, 14.267], [9.252, 5.818, 6.589], [8.962, 2.128, 7.074], [5.518, 7.534, 11.536], [1.132, 4.571, 13.829], [9.746, 4.379, 5.945], [3.961, 7.389, 9.303], [6.796, 8.162, 7.85], [7.65, 5.815, 6.994], [4.055, 0.388, 8.43], [0.745, 3.134, 7.852], [2.398, 9.662, 10.332], [5.628, 6.416, 23.565], [10.807, 1.521, 19.408], [5.682, 0.36, 19.685], [9.192, 5.395, 19.903], [5.627, 2.532, 25.038], [7.344, 8.09, 20.921], [3.877, 3.828, 24.668], [2.131, 0.263, 19.668], [2.128, 2.533, 25.04], [7.379, 9.079, 24.666], [10.878, 0.049, 23.28], [7.377, 2.578, 23.084], [5.785, 1.1, 17.659], [5.63, 7.784, 25.036], [5.627, 10.224, 25.09], [7.624, 6.802, 19.359], [3.876, 2.577, 23.083], [2.018, 5.432, 19.694], [3.878, 9.078, 24.666], [9.074, 6.71, 21.478], [7.375, 3.828, 24.668], [10.896, 2.811, 21.018], [4.017, 9.5, 18.964], [2.113, 3.987, 21.217], [3.878, 0.05, 23.276], [7.483, 1.503, 19.542], [9.126, 6.414, 23.566], [10.881, 7.829, 23.079], [5.535, 9.251, 21.042], [7.357, 9.509, 19.349], [10.878, 9.076, 24.667], [2.031, 1.426, 21.396], [3.879, 5.301, 23.279], [10.886, 4.143, 19.425], [5.676, 1.464, 21.407], [2.127, 6.414, 23.564], [9.109, 9.197, 21.149], [3.847, 1.492, 19.585], [5.584, 6.68, 21.182], [9.128, 7.783, 25.037], [9.127, 10.225, 25.095], [7.434, 2.856, 21.022], [2.266, 9.26, 21.062], [2.178, 6.675, 21.414], [10.878, 2.576, 23.086], [9.127, 0.155, 19.732], [10.913, 8.113, 20.967], [3.883, 2.971, 20.97], [10.81, 6.714, 19.584], [5.629, 1.165, 23.565], [3.879, 7.828, 23.081], [2.127, 4.974, 25.091], [5.627, 4.974, 25.092], [5.802, 5.32, 19.471], [2.128, 1.164, 23.567], [9.129, 2.534, 25.04], [1.681, 0.34, 17.594], [5.659, 3.965, 21.093], [9.124, 4.974, 25.094], [7.376, 5.3, 23.278], [3.855, 4.544, 19.483], [7.381, 7.829, 23.08], [2.127, 7.783, 25.035], [7.38, 0.052, 23.278], [2.128, 10.224, 25.093], [3.871, 8.044, 20.924], [10.877, 3.828, 24.67], [10.918, 9.457, 19.41], [3.193, 7.132, 19.154], [9.191, 1.399, 21.428], [9.13, 1.166, 23.569], [10.875, 5.301, 23.28], [7.518, 4.276, 19.541], [10.572, 2.468, 17.214], [5.635, 2.594, 15.277], [1.443, 5.576, 17.409], [0.554, 9.955, 15.305], [0.485, 9.601, 16.944], [3.913, 8.108, 17.577], [9.34, 5.158, 17.766], [9.198, 3.96, 21.359], [10.407, 4.756, 15.262], [6.377, 2.601, 16.901], [3.543, 2.576, 14.942], [7.734, 0.395, 13.222], [4.903, 9.238, 16.382], [8.163, 1.633, 11.835], [8.113, 2.619, 16.771], [5.777, 4.067, 17.695], [8.172, 6.343, 15.9], [6.694, 10.19, 14.737], [10.396, 5.907, 16.622], [4.587, 8.942, 13.717], [2.251, 8.483, 17.133], [5.411, 7.107, 18.151], [9.463, -0.041, 17.523], [7.422, 8.139, 17.31], [4.001, 4.418, 15.126], [3.928, 6.869, 16.071], [7.912, 5.316, 13.395]]}, "run_times": ["melt and quench of 2 cells with the learned potential PET-MAD, 64 runs (172 atoms): 2,298 to 9,386 s each on 4 vCPUs (AMD EPYC, Intel Xeon).", "r²SCAN relaxation, 128 runs (172 atoms): 112 to 1,208 s each on 16 vCPUs (AMD EPYC, Intel Xeon).", "HSE06 single point, 4 runs (172 atoms): 526 to 946 s each on 16 vCPUs (AMD EPYC, Intel Xeon)."]}